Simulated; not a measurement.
{"formula": "La8Al2Si", "space_group": "C2/m", "property": "orbital make-up of the electronic states", "method": {"name": "r²SCAN, with Löwdin's projections of the states", "program": "our DFT code", "known_error": "In our tests on 61 crystals, our DFT code and VASP agreed within 0.05 eV on a centre and 1 point on a share nine times in ten, but another choice of orbitals often changes a share by 10 to 60% of itself, and typically moves a centre by 0.1 eV, or by 0.3 for an early metal's d and 0.7 for a metal's p."}, "notes": ["Our DFT code projects the states on free atoms' orbitals, made orthogonal by Löwdin's method, and our own script averages over energy, so counts and shares are approximate.", "A shell's centre is the mean energy of the middle 80% of its filled states, over all its element's atoms, and its marks are the means around their 10% and 90% points. Its count includes its share of the bonds, so a formally empty shell has one too.", "Energies are from the Fermi level, and states are counted down to −12 eV, or −17 for La 5d, Al 3p and Si 3p. A shell may have gaps between its marks, so its centre is a mean and needn't be a level. Weight in a distant band can pull a mark far out, and the centre too.", "Densities of states are of both spins, and are converged to about 5%, except beside narrow peaks and in dips. Those at the Fermi level are averaged over about 0.1 eV, so beside a steep edge they take in its tail.", "The rest of the states lies in shells that aren't named, such as most elements' outer s, or in no orbital, as between the atoms. Most metals' empty p shells aren't projected on, so their neighbours' counts and shares take in part of that weight.", "The d shell of La is wide enough to take in part of the neighbours' states, so its weight in the filled states and at the Fermi level can be too high.", "The f shell of La is empty in the free atom, so its count is mixed in from other states, and its weight in the filled states and at the Fermi level depends much on the projection."], "structure": {"cell": {"a": 19.116, "b": 5.371, "c": 6.963, "beta": 107.45}, "sites": [["La", "4i", 0.0887, 0, 0.454], ["La", "4i", 0.1545, 0, 0.9695], ["La", "4i", 0.2831, 0, 0.7161], ["La", "4i", 0.5012, 0, 0.233], ["Al", "4i", 0.3293, 0, 0.2836], ["Si", "2a", 0, 0, 0]], "relaxed_in": "r²SCAN", "starting_structure": "a calculated one from the Alexandria database"}, "values": {"filled_shells": {"La 5d": {"electrons_per_atom": 2.3, "centre_eV": -1.29, "lower_mark_eV": -3.8, "upper_mark_eV": -0.3}, "La 4f": {"electrons_per_atom": 0.1, "centre_eV": -0.91, "lower_mark_eV": -2.6, "upper_mark_eV": -0.1}, "Al 3p": {"electrons_per_atom": 2.1, "centre_eV": -1.31, "lower_mark_eV": -2.2, "upper_mark_eV": -0.5}, "Si 3p": {"electrons_per_atom": 2.8, "centre_eV": -2.09, "lower_mark_eV": -2.6, "upper_mark_eV": -0.9}}, "states_at_the_fermi_level_per_eV_per_atom": 0.83, "mean_states_per_eV_per_atom_in_ranges_from_the_fermi_level": {"−1.5 to 0 eV": 1.05, "−0.3 to 0 eV": 0.9, "0 to 0.3 eV": 0.95, "0 to 1.5 eV": 1.43}, "shares_at_the_fermi_level_percent": {"La 5d": 74, "La 4f": 9, "Al 3p": 5, "Si 3p": 3, "the rest": 10}, "states_at_the_fermi_level_per_eV_per_atom_of_its_element": {"La 5d": 0.84, "La 4f": 0.098, "Al 3p": 0.24, "Si 3p": 0.24}}, "ground_state": {"method": "r²SCAN", "program": "our DFT code", "energy_above_hull_meV_per_atom": 47, "magnetic_order": "none"}, "notes_on_the_results": {"notes": ["Within 1.5 eV of the Fermi level the density of states, per eV and atom and averaged over about 0.1 eV, is highest (2.41) at the upper end of that range. Within 1.5 eV of the Fermi level it is lowest (0.82) at −0.05 eV."]}, "run_times": {"this_property": ["Our DFT code, r²SCAN single point with density of states (11 atoms, 294 k-points, 1,690-point k-mesh for the density of states): 94 s on 16 vCPUs (AMD EPYC)."]}}